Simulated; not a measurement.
{"formula": "Sc2WRh9", "space_group": "P4/mmm", "property": "Bader charges", "method": {"name": "r²SCAN, with Bader's analysis of the density", "program": "our DFT code", "known_error": "In our tests on over 100 crystals, our DFT code's and VASP's mean charges of an element differed by 0.01 e in the median, and by about 0.3 e at most, in perchlorates, where our DFT code's match a calculation with all the electrons."}, "notes": ["Sites are numbered by element in the order of the structure's list, and are given only where an element's atoms differ by 0.05 e or more.", "A Bader charge is not an oxidation state: in a salt it's usually smaller, and in an alloy it also counts how the atoms share the space.", "Our own script averages the atoms' charges, and gives any maximum of the density on a bond between two like atoms of a non-metal or metalloid to those atoms.", "Electrons between the atoms, as in an electride, count as an atom's unless the density has a maximum there.", "The values leave out spin–orbit coupling."], "structure": {"cell": {"a": 3.869, "c": 11.672}, "sites": [["Sc", "2g", 0, 0, 0.3333], ["W", "1a", 0, 0, 0], ["Rh", "1c", 0.5, 0.5, 0], ["Rh", "2e", 0, 0.5, 0.5], ["Rh", "2h", 0.5, 0.5, 0.3303], ["Rh", "4i", 0, 0.5, 0.1575]], "relaxed_in": "r²SCAN", "starting_structure": "a calculated one from the Alexandria database"}, "values": {"mean_charges_e": {"Sc": 1.6, "W": 1.16, "Rh": -0.48}, "charges_of_unlike_sites_e": {"Rh1": -0.31, "Rh2": -0.54, "Rh3": -0.58, "Rh4": -0.45}, "mean_basin_volumes_Å3": {"Sc": 9.3, "W": 12.8, "Rh": 15.9}}, "ground_state": {"method": "r²SCAN", "program": "our DFT code", "energy_above_hull_meV_per_atom": 16, "magnetic_order": "none"}, "run_times": {"this_property": ["Our DFT code, r²SCAN single point with Bader charges (12 atoms, 486 k-points): 34 s on 4 vCPUs (AMD EPYC)."]}}